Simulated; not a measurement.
{"formula": "CaVO2", "space_group": "R-3m", "property": "Bader charges", "method": {"name": "r²SCAN+U (U = 1 eV on V), with Bader's analysis of the density", "program": "our DFT code", "known_error": "In our tests on over 100 crystals, our DFT code's and VASP's mean charges of an element differed by 0.01 e in the median, and by about 0.3 e at most, in perchlorates, where our DFT code's match a calculation with all the electrons."}, "notes": ["A Bader charge is not an oxidation state: in a salt it's usually smaller, and in an alloy it also counts how the atoms share the space.", "Our own script averages the atoms' charges, and gives any maximum of the density on a bond between two like atoms of a non-metal or metalloid to those atoms.", "The remaining notes are on the crystal's structure and ground state.", "In our tests on oxides, the gap in r²SCAN with a U missed measured ones by 0.5 eV on average, and was about as often too wide as too narrow.", "r²SCAN+U can choose the wrong magnetic order, or give one to a crystal that really has none."], "caution": "The crystal's structure or ground state is in some doubt; see the notes after the results.", "structure": {"cell": {"a": 3.229, "c": 15.419}, "sites": [["Ca", "3a", 0, 0, 0], ["V", "3b", 0, 0, 0.5], ["O", "6c", 0, 0, 0.2422]], "relaxed_in": "r²SCAN+U (U = 1 eV on V)", "starting_structure": "a calculated one from the Open Quantum Materials Database"}, "values": {"mean_charges_e": {"Ca": 1.48, "V": 1.48, "O": -1.48}, "mean_basin_volumes_Å3": {"Ca": 10.8, "V": 10.2, "O": 12.7}}, "ground_state": {"method": "r²SCAN+U", "program": "our DFT code", "energy_above_hull_meV_per_atom": 26, "magnetic_order": "antiferromagnetic"}, "notes_on_the_results": {"notes": ["The remaining notes are on the crystal's structure and ground state.", "The lowest calculated mixture of competing phases rests on the fitted energy of V, with which that metal's compounds are usually off by 0.1 eV for each of its atoms, and seldom by over 0.3. Alloys and other metal-rich compounds of V are left out in r²SCAN+U, and one of them might lower the mixture.", "In rougher runs, whose k-points may differ, another magnetic order has nearly the lowest one's energy, and a gap in r²SCAN+U that is about 0.4 eV narrower.", "A non-collinear magnetic order, of which none was calculated, is likely to be lower.", "In its magnetic order, a distortion strains the crystal by up to 0.4% and shifts atoms by up to 0.03 Å, which is averaged out in the structure that is given."]}, "run_times": {"this_property": ["Our DFT code, r²SCAN+U single point with Bader charges (16 atoms, 216 k-points, spin-polarised): 22 s on 16 vCPUs (AMD EPYC)."]}}